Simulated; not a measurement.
{"formula": "Ti5WIn2", "space_group": "I4/mmm", "property": "a calculation that gave no result", "of": {"calculation": "the spins' linear response", "settings": {"transition": "Néel", "functional": "r2SCAN"}}, "method": {"name": "the spins' linear response, for the crystal as relaxed in r²SCAN", "program": "dft"}, "notes": ["The remaining notes are on the crystal's structure and ground state.", "r²SCAN can give a metal moments that are too large, or that the real one lacks, and can choose the wrong order."], "structure": {"cell": {"a": 4.693, "c": 12.91}, "sites": [["Ti", "2a", 0, 0, 0], ["Ti", "8g", 0, 0.5, 0.1132], ["W", "2b", 0, 0, 0.5], ["In", "4e", 0, 0, 0.2504]], "relaxed_in": "r²SCAN", "starting_structure": "a calculated one from the Alexandria database"}, "ground_state": {"method": "r²SCAN", "program": "dft", "energy_above_hull_meV_per_atom": 14, "magnetic_order": "antiferromagnetic"}, "notes_on_the_results": {"notes": ["The calculation in r²SCAN gave no ordering temperature. The response couldn't be completed, as happens where a moment dies on the finer mesh or the state is unstable, so there are no values."]}, "run_times": {"this_calculation": ["r²SCAN single point (16 atoms, 72 k-points, spin-polarised, light settings): 24 s on 4 vCPUs (AMD EPYC).", "r²SCAN single point with exchange couplings, stopped by an error (16 atoms, 384 k-points, spin-polarised): 15 min on 16 vCPUs (AMD EPYC).", "Together these used 3.9 vCPU-hours."]}}